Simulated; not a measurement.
{"formula": "C4H5FO2", "space_group": "P2_1/c", "property": "lattice thermal conductivity", "of": {"temperature_K": 600}, "method": {"name": "the phonons' Boltzmann equation with three-phonon, four-phonon and isotope scattering, and wave-like tunnelling between branches, on forces from r²SCAN+rVV10", "program": "The DFT code, phono3py 4.13 and FourPhonon 1.3, with our own scripts for the force constants", "known_error": "In our tests near 300 K, some in PBEsol, crystals that were too anharmonic for this method or had imaginary modes came out at 0.3 to 4 times the measured value."}, "notes": ["An element's sites are numbered in the order in which the structure lists them.", "Wavevectors q are in the reciprocal axes of the conventional cell.", "The remaining notes are on the crystal's structure and ground state.", "In a crystal of molecules, the gap in r²SCAN+rVV10 was typically 35 to 45% narrower than by G₀W₀ in our tests."], "caution": "Some of these results are doubtful; see the notes after them.", "structure": {"cell": {"a": 5.018, "b": 9.771, "c": 9.727, "beta": 112.7}, "sites": [["C", "4e", 0.02, 0.0147, 0.2453], ["C", "4e", 0.2365, 0.1069, 0.2444], ["C", "4e", 0.3526, 0.736, 0.6175], ["C", "4e", 0.4124, 0.169, 0.374], ["H", "4e", 0.1539, 0.7331, 0.0262], ["H", "4e", 0.2304, 0.0844, 0.4909], ["H", "4e", 0.2658, 0.1271, 0.1421], ["H", "4e", 0.3217, 0.7334, 0.7222], ["H", "4e", 0.406, 0.6332, 0.5925], ["O", "4e", 0.0414, 0.0216, 0.6514], ["O", "4e", 0.3878, 0.1496, 0.5033], ["F", "4e", 0.1375, 0.0392, 0.8921]], "relaxed_in": "r²SCAN+rVV10", "starting_structure": "a measured one from the Crystallography Open Database"}, "values": {"conductivity_W_per_m_K": null}, "ground_state": {"method": "r²SCAN+rVV10", "program": "dft", "energy_above_hull_meV_per_atom": 218, "magnetic_order": "none"}, "notes_on_the_results": {"notes": ["The conductivity isn't settled, since at 600 K the calculated widths of its phonons are on average 64.2% of their frequencies, counting none as over 100%, and we trust this perturbation theory only up to 8%. Without four-phonon scattering, whose calculated rates are unsure once they are so high, the mean width would be 9.1%. The fitted force constants give no imaginary phonon.", "Much of the heat would pass by tunnelling between modes, which this method overestimates in a crystal of weakly bound layers, chains or molecules. The solution itself came to 4.78 W/(m K), as a mean over directions. That and the figures below may be far off, and count as no values. In our tests, crystals that were too anharmonic mostly came out at 0.4 to 0.9 times their measured conductivities, but CuI at 4 times. The force constants were fitted to the forces in 70 randomly displaced supercells, with Born charges found by perturbation theory with r²SCAN.", "By direction, the solution came to 4.27 W/(m K) along a, 3.24 along b and 7.52 along c, and its principal values are 3.24, 3.57 and 7.52. The lowest lies along b. The lowest isn't settled, since much of it is tunnelling between modes, which this method overestimates across weakly bound layers or chains. The middle principal value, 3.57, may be too high, since 100% of it is tunnelling between modes, which this method overestimates across weakly bound chains or molecules.", "The heat capacity is 2.88 MJ/(m³ K). In displacements as large as classical thermal motion's, the cubic forces are 19% of the harmonic ones. The strongest bonds set that figure, which says little of a loosely held atom. Over all the modes, most of which carry little heat, the phonons' widths are on average 64.2% of their frequencies, and would be 9.1% without four-phonon scattering. Four-phonon collisions make 87% of the scattering of those that carry the heat.", "Half of the heat is carried by phonons below 48 cm⁻¹, and nine tenths below 1356, in a spectrum that reaches 3401 and whose widest gap runs from 1765 to 3047. Half is carried by free paths of over 0.08 nm, in modes that hold 1.4% of the heat capacity. Half is carried by phonons that are faster than 1.6 km/s, and half by those that live longer than 0.08 ps. These medians follow whichever modes still carry the heat, so more scattering can raise them.", "By frequency, in steps of 200 cm⁻¹ from zero, the shares of the heat are 70, 0, 2, 1, 8, 6, 2, 1 and 9%. By branch, counted from the lowest at each wavevector, the first 6 carry 21, 23, 8, 2, 4 and 2%, and the other 138 together 40%.", "These are the 8 modes with the largest shares of the heat on this mesh of 63 wavevectors, each with its number of equivalent wavevectors, its frequency, speed and lifetime, and their joint share: branch 1 at q = (1/7, 1/3, −1/3), ×4, 26 cm⁻¹, 2.1 km/s, 0.13 ps, 7.1%; branch 2 at q = (1/7, 0, 0), ×2, 29 cm⁻¹, 2.6 km/s, 0.14 ps, 5.7%; branch 2 at q = (1/7, 1/3, 0), ×4, 26 cm⁻¹, 1.9 km/s, 0.11 ps, 4.7%; branch 2 at q = (0, 0, 1/3), ×2, 24 cm⁻¹, 2.1 km/s, 0.11 ps, 3.7%; branch 2 at q = (1/7, 0, −1/3), ×2, 24 cm⁻¹, 2.4 km/s, 0.08 ps, 3.2%; branch 1 at q = (1/7, 1/3, 0), ×4, 20 cm⁻¹, 1.6 km/s, 0.09 ps, 2.8%; branch 5 at q = (1/7, 1/3, 1/3), ×4, 50 cm⁻¹, 2.3 km/s, 0.06 ps, 2.6%; branch 3 at q = (0, 1/3, 0), ×2, 34 cm⁻¹, 1.9 km/s, 0.09 ps, 2.4%. The modes nearest Γ also stand for the longer waves that the mesh misses, so their shares, and those of the lowest frequencies, depend on the mesh. The four-phonon rates are sampled at random, so the lifetime and share of a mode that is scattered mostly that way can be far off.", "It would be 4% higher without four-phonon scattering, the same with one isotope of each element, and the same by relaxation times. Tunnelling between modes gives 100% of it, or 4.8 W/(m K), which is left out of the shares of the heat above. In grains of 100 nm, whose walls scatter every phonon, it is 4.78 W/(m K), or 100% as much. That includes 4.8 W/(m K) of tunnelling, which was calculated again with the walls' scattering added to the modes' widths. Of the heat in those grains, tunnelling aside, half is carried below 48 cm⁻¹ and nine tenths below 1357, and the lowest three branches carry 52%. Tunnelling isn't calculated again for the mean values without four-phonon scattering and with one isotope of each element, but is held at 4.8 W/(m K).", "By the fitted force constants, the lowest optical mode at Γ is 46 cm⁻¹, with 50% of its kinetic energy on O (28% on O1 and 21% on O2), 27% on F and 21% on C; and the lowest mode of the waves that double the cell, at q = (0, 1/2, 0), is 28 cm⁻¹, moving the atoms mostly along c, with 46% of its kinetic energy on C (13% on C3 and 11% on C2), 27% on O (15% on O2 and 12% on O1) and 22% on F. Under 40 cm⁻¹ the fit can be off by tens of cm⁻¹, and can hide a weak instability. A mode can be low because its atoms are heavy, so these shares needn't show which atom is held most loosely.", "At 600 K its phonons are strongly damped. Heat then also shifts their frequencies, which is left out, and can change the value by a third or more. The widths and the four-phonon share may be too high, and the conductivity too low, since the crystal has stiff bonds, with phonons up to 3401 cm⁻¹, and where such bonds swing, as in a molecular ion, this method can overstate four-phonon scattering. Hydrogen's zero-point motion is large, and its effect on the force constants is left out. In our test, r²SCAN gave LiH 1.5 times its measured conductivity, and NaH 3 times a pressed pellet's.", "In its harmonic spectrum, by frozen waves, a mode at Γ or on the zone's boundary is too soft, beside the calculation's noise, to be sure of its frequency or that it's real.", "The remaining notes are on the crystal's structure and ground state.", "Its volume ends 8% smaller than in the measured structure from which it began. The calculation leaves out thermal and zero-point expansion."]}, "run_times": {"this_property": ["Drawing of randomly displaced supercells: 8 s on 4 vCPUs (AMD EPYC).", "r²SCAN+rVV10 single point, 74 runs: from 9 s (144 atoms, 3 k-points) to 43 s (240 atoms, 6 k-points) on 16 vCPUs (Intel Xeon), summing to 27 min.", "r²SCAN DFPT permittivity and Born charges with their ground state (48 atoms, 24 k-points, further k-points of its own for the field's response): 19 s on 16 vCPUs (Intel Xeon).", "phono3py and FourPhonon, phonon Boltzmann transport with three-phonon scattering and randomly sampled four-phonon processes, after a fit of force constants to given forces (48 atoms, 63 three-phonon q-points): 28 min on 16 vCPUs (AMD EPYC).", "Together these used 15 vCPU-hours."]}}